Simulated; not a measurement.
{"formula": "Y3AsO6", "space_group": "Cmc2_1", "property": "surface energy and band edges", "of": {"face": "(2 2 1)", "terminations": ["2 O, with O at 0.20 Å beneath it as cut", "O, with O at 0.18 Å and 3 O at 0.45 Å beneath it as cut"]}, "method": {"name": "r²SCAN on a slab", "program": "dft"}, "notes": ["The cut breaks 13.6 Y–O (2.18 to 2.71 Å) and 1.0 As–O (1.79 Å) bonds per nm², for the two new faces together.", "The slab's two sides differ, so its energy and stress are their means, and any pair of numbers is in the order of the terminations.", "The slab is bare and stoichiometric. A learned potential (PET-OMat) chose its cut and starting positions, from which r²SCAN relaxed it, with its middle held.", "The remaining notes are on the crystal's structure and ground state.", "The gap in r²SCAN is typically 20 to 30% too narrow, by our tests."], "caution": "Some of these results are doubtful; see the notes after them.", "values": {"mean_surface_energy_J_per_m2": null, "ionisation_energy_eV": null, "electron_affinity_eV": null}, "structure": {"cell": {"a": 8.775, "b": 11.015, "c": 5.864}, "sites": [["Y", "4a", 0, 0.0973, 0], ["Y", "8b", 0.1952, 0.3924, 0.0406], ["As", "4a", 0, 0.3243, 0.5922], ["O", "4a", 0, 0.279, 0.1281], ["O", "4a", 0, 0.4611, 0.7704], ["O", "8b", 0.1536, 0.2447, 0.7266], ["O", "8b", 0.1637, 0.0133, 0.2692]], "relaxed_in": "r²SCAN", "starting_structure": "a calculated one from the Alexandria database", "slab": {"atoms": 120, "thickness_A": 17.8, "surface_cell": {"a": 7.04, "b": 13.68, "gamma": 83.4}}}, "ground_state": {"method": "r²SCAN", "program": "dft", "energy_above_hull_meV_per_atom": 72, "magnetic_order": "none"}, "notes_on_the_results": {"notes": ["More than 3.5 Å below the face, neighbouring atoms move 0.5 Å against each other as the slab relaxes, so it may no longer be a piece of this crystal. So its figures are unreliable, and none is given as a value."], "on_the_method": {"known_error": "None applies, since it gives no value."}}, "run_times": {"this_property": ["The learned potential PET-OMat, first guess at the structure, which DFT may not use (20 atoms): 10 s on 4 vCPUs (Intel Xeon).", "The learned potential PET-OMat, screening and relaxations of candidate slabs, 5 runs (at most 128 atoms): from 1.8 min (1 face) to 12 min (13 faces) on 16 vCPUs, summing to 27 min.", "r²SCAN single point, 23 runs: from 6 s (40 atoms, 6 k-points, cell with vacuum) to 13 min (120 atoms, 32 k-points, cell with vacuum) on 16 vCPUs, summing to 68 min.", "r²SCAN single point, 6 runs: from 22 s (20 atoms, 48 k-points) to 57 s (20 atoms, 140 k-points) on 4 vCPUs (Intel Xeon), summing to 3.8 min.", "r²SCAN relaxation in a fixed cell, 6 runs (cell with vacuum): from 17 s (40 atoms, 9 k-points, 6 steps) to 4.5 min (120 atoms, 6 k-points, 10 steps) on 16 vCPUs, summing to 9.6 min.", "r²SCAN single point with band energies, 3 runs (cell with vacuum): from 1.8 min (60 atoms, 12 k-points, bands at 29 k-points) to 2.6 min (120 atoms, 6 k-points, bands at 17 k-points) on 16 vCPUs, summing to 6.4 min.", "r²SCAN single point with band energies (20 atoms, 36 k-points, bands at 1 k-point): 16 s on 4 vCPUs (Intel Xeon).", "HSE06 single point with band energies (20 atoms, 36 k-points, bands at 2 k-points): 35 s on 16 vCPUs (Intel Xeon).", "HSE06 single point, 2 runs (40 atoms, 6 k-points, cell with vacuum): 71 to 86 s each on 16 vCPUs.", "Together these used 31 vCPU-hours.", "These runs were for 7 cuts of its faces together."]}}